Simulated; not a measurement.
{"defect": "a vacancy of O", "passivant": "H", "place": "2.1 Å into the amorphous Al₂O₃ from interface 1, amorphous Al₂O₃ under amorphous SiO₂", "stack": "amorphous Al₂O₃ on amorphous SiO₂", "series": ["the passivants of one O vacancy (at O98, a vacancy of O) in a stack of amorphous Al₂O₃ on amorphous SiO₂, by the passivant", "H at the O vacancy of amorphous Al₂O₃ in a stack of amorphous Al₂O₃ on amorphous SiO₂, by its depth at interface 1, amorphous Al₂O₃ under amorphous SiO₂"], "model": "The clean cell has 235 atoms and is 11.0 × 11.0 Å in the plane. It repeats 11 Å of amorphous Al₂O₃ and 13 Å of amorphous SiO₂, with no vacuum. The periodic stack has 11 Å of amorphous Al₂O₃ and 13 Å of amorphous SiO₂, with two abrupt interfaces and no hydrogen. Both glasses were melted and quenched together, with walls to keep their cations from mixing, on the learned potential NEP89, and then annealed on the learned potential PET-MAD, while a restraint kept the layers from polarising along the normal. This one was chosen from 8 that r²SCAN relaxed, by their energies, gaps, built-in fields and odd coordinations. r²SCAN aged it by keeping whichever of 140 local disturbances lowered it, and relaxed its atoms and its period at a fixed area. It is one model of many possible local structures.", "method": "Plane-wave PAW DFT in our DFT code, with waves that fade out about a cutoff of 510 eV and end at 561, the one k-point (¼, ¼, ¼) and 0.01 eV of Gaussian smearing. The meta-GGA r²SCAN and the screened hybrid HSE06 each relaxed all the atoms, at a fixed lattice. The learned potential PET-MAD, which knows no charge, relaxed 82 starts of the bare defect and 46 with the passivant, and proposed their forms. Rough neutral single points, and then the relaxed states' orbitals, suggested which charges could be stable with the Fermi level between about -0.3 and 5.7 eV on HSE06's scale below. No charge past ±4 was tried, nor past ±2 in a cell that differs from the clean one only by an O atom or an added H. r²SCAN relaxed the likeliest forms, and any that were built by rule, with the charge +2, +1 or 0 when bare and +3, +2, +1, 0 or −1 with the passivant. In each charge that the bare defect or the passivated one held, it also relaxed any new form among the lowest two that another learned potential found from those forms and 32 or more distortions. For the bare and the passivated defect that search had two rounds, whose starts and forms are counted together, repeats included. The second had more and other distortions, and handed up to twice as many forms to r²SCAN. HSE06 relaxed the lowest of them, and further starts. Each charge's lowest state was then solved again with a free spin and a search for lower electronic states. A charge counts only if it stays at the defect, and its periodic images are removed by this study's own solution of Komsa and Pasquarello's model for layered dielectrics. The single points are only of the charges that HSE06 holds. So small a cell can't show a shallow level. A layer's band edges are calculated apart, in the same functional on a k-mesh, and lined up by the potential at its inner atoms. They are the bulk material's, and lack a thin layer's confinement, though a monolayer's are those of the lone sheet. A crystal's have r²SCAN's shift from spin–orbit coupling, which nothing else has, and a glass's lie in the tails of its bands. No energy has vibrations or temperature.", "known_errors": "Against 10 measured activation energies of H₂'s reaction with dangling bonds and of the H's loss, with zero-point terms, HSE06 was 0.35 eV off on average (16% of their size). That missed our marks, but beat predicting no change between like cases. The others' mean misses were: HISS 0.36 eV (17%), r²SCAN 0.39 eV (18%). At the Si and Ge of a channel, its barriers counted from H₂ in the gas were on average 0.33 eV too low (21%), and its energies to free an H atom 0.48 eV too high (18%). Some of the measured barriers count from H₂ dissolved in the oxide, which could move that first error by 0.1 eV (6%) either way. Those are all in Si, SiGe, SiC or SiO₂, and no other material's, passivant's or step's energy was checked. r²SCAN's anharmonic X–H stretches were on average 2.6% from 12 measured ones, some of them on free surfaces. That failed our check, as it did no better between like cases than predicting no change. Against 10 measured levels of dangling bonds at Si and SiC under SiO₂, HSE06 was 0.58 eV off on average (28% of the gap). That failed our check, as it did no better between like cases than predicting no change. On Si its +1/0 levels were on average 0.31 eV too low (28%), and its 0/−1 levels 0.13 eV too high (12%). On SiC those of a C adatom over a second-layer C, which may not be the measured centre, were 2.01 eV too high (62%). Against 46 measured levels of main-group defects in bulk crystals, placed in the middle of such stacks' channels, HSE06 gave a value for 43, and was 0.13 eV off on average (7% of the gap). That missed our marks, but beat predicting no change between like cases. Against 24 measured levels of transition metals placed likewise, HSE06 was 0.18 eV off on average (13% of the gap). That passed our check. Against 9 measured levels in insulators, which are less surely assigned, HSE06 gave a value for 7, and was 0.54 eV off on average (8% of the insulator's calculated gap), mostly too low. That missed our marks, but beat predicting no change between like cases. Against 36 measured valence offsets at insulators, HSE06 was 0.73 eV off on average (36% of their size), mostly too low. That missed our marks, but beat predicting no change between like cases. HSE06's isotropic hyperfine couplings were a median of 22% from 9 measured ones. That missed our marks, but beat predicting no change between like cases. A 4×4 k-mesh moved r²SCAN's formation energies of seven defects by up to 0.03 eV (about 1%) in a stack on Si that is 12 Å wide, and a Si vacancy's by 0.18 eV (about 5%) in one of 11 Å. The search for forms had one round unless the method says two, and it can miss a lower one, above all in a glass. After one round, a harder search put some charge over 0.1 eV lower in r²SCAN in 18 of 70 random defects, by 0.55 eV on average (19% of those formation energies) and up to 1.3. After two, a third round did so in 8 of 50 others, by 0.47 eV on average (23% of those formation energies) and up to 1.0. A state with fewer than two unpaired electrons had our DFT code's light search for lower electronic states, and its standard one lowered none of 180 such states. In 139 defects, VASP's r²SCAN levels on the same structures differed by 0.02 eV on average (0.8% of the first layer's HSE06 gap). In 73 cases drawn at random, a wider search from another seed found a passivated form over 0.1 eV lower in r²SCAN for 21, by up to 3.44 eV (74% of its binding energy). In 69 cases, VASP's r²SCAN binding energy on the same structures differed by 0.03 eV on average (0.5%).", "notes": ["In HSE06's charge +3 the passivant has left the vacancy's neighbours, and bonds only to O218. That charge's energies and levels are those of the open vacancy with the passivant beside it.", "In HSE06's charge +2 the passivant has left the vacancy's neighbours, and bonds only to O218. That charge's energies and levels are those of the open vacancy with the passivant beside it.", "In HSE06's charge −1 the passivated vacancy has moved or spread, by the test that the bare one has. Such a charge's energies and levels include that rearrangement.", "The lone interstitial: In HSE06's charge +1 it brings the new bonds Al15–O217 and O175–H236. In HSE06's charge −1 it brings the new bonds Al32–H236 and Al44–H236.", "Bare: In HSE06 the far atoms' potential fits the model of charge +2 poorly, so its correction is less sure.", "Bare: No vacancy was annealed. An ionic glass can close up around an ionised one, so charge +2 may reach lower forms, which would raise its levels. In two bulk cells of amorphous IGZO, anneals gained 0.5 to 0.9 eV, though much of that may have been the glass's own ageing.", "With the passivant: In HSE06 these atoms have left their sites in the clean stack, by up to 2.2 Å: in charge −1, H236 and O94. The energies and levels of such a charge include that rearrangement.", "With the passivant: In HSE06 the far atoms' potential fits the model of charge +3 poorly, so its correction is less sure.", "With the passivant: A level within about 1 eV of an edge of amorphous Al₂O₃ may be that of a carrier which the glass traps by itself, beside the defect.", "With the passivant: In charge +3 it lies 1.0 Å into the amorphous Al₂O₃ from interface 1, amorphous Al₂O₃ under amorphous SiO₂.", "With the passivant: In charge +2 it lies 0.9 Å into the amorphous Al₂O₃ from interface 1, amorphous Al₂O₃ under amorphous SiO₂.", "The interstitial H that some binding energies count from isn't at the named place in every charge. In HSE06 its charge +1 lies 4.7 Å into the amorphous Al₂O₃ and its charge −1 lies 3.7 Å into the amorphous Al₂O₃."], "conventions": "Edges, levels and orbitals count from each functional's own valence edge of amorphous Al₂O₃, where that layer comes nearest to the bare defect, though a lone interstitial inside that layer counts from the edge at its own place. A built-in field makes that edge vary with depth, which moves any energy that changes the charge. A binding energy is what it takes to remove the passivant, and a reaction energy is negative where passivation gives energy off. An energy at an edge or at mid-gap has the Fermi level there in amorphous Al₂O₃, and each defect in its lowest held charge. Atoms keep their numbers in the clean stack, added ones follow those, and z runs across the layers. Each near atom is at its periodic image nearest the defect, so a bond may cross the cell's edge. An IAO charge is an atom's charge in our DFT code's intrinsic atomic orbitals.", "band_edges_eV": {"HSE06": {"amorphous Al₂O₃": {"valence": 0.0, "conduction": 5.44}, "amorphous SiO₂": {"valence": -0.52, "conduction": 6.95}}, "HISS": {"amorphous Al₂O₃": {"valence": 0.0, "conduction": 6.51}, "amorphous SiO₂": {"valence": -0.51, "conduction": 8.03}}, "TASK": {"amorphous Al₂O₃": {"valence": 0.0, "conduction": 6.12}, "amorphous SiO₂": {"valence": -0.52, "conduction": 7.97}}, "r²SCAN": {"amorphous Al₂O₃": {"valence": 0.0, "conduction": 4.37}, "amorphous SiO₂": {"valence": -0.51, "conduction": 5.85}}}, "binding_energy_eV": {"against a free H atom": {"with both in charge +2": {"HSE06": 0.36, "HISS": 0.22, "r²SCAN": 0.5}, "with both in charge +1": {"HSE06": 3.77, "HISS": 3.83, "r²SCAN": 3.9}, "with both in charge 0": {"HSE06": 2.17, "HISS": 2.33, "r²SCAN": 2.35}, "at the valence edge": {"HSE06": 3.97, "HISS": 4.58}, "at mid-gap": {"HSE06": 2.11, "HISS": 1.96, "r²SCAN": 2.67}, "at the conduction edge": {"HSE06": 4.03, "HISS": 4.5, "r²SCAN": 3.9}}, "against interstitial H, as found at one place 2.1 Å into the amorphous Al₂O₃": {"at the valence edge, where HSE06 gives that the charge +1": {"r²SCAN": -0.6}}}, "reaction_energy_at_mid-gap_eV": {"exchanging atoms with H₂ molecules": {"HSE06": 0.16, "HISS": 0.31, "r²SCAN": -0.33}}, "effect on the gap of amorphous Al₂O₃": {"bare, it has a deep level in the gap; with the passivant, it has a deep level in the gap, but in charge +3 the passivant has left the vacancy": ["HSE06", "HISS", "TASK", "r²SCAN"]}, "lowest_held_charges_as_the_Fermi_level_rises_through_that_gap": {"bare": {"HSE06": ["+2", "0"], "HISS": ["+2", "0"], "TASK": ["+2", "0"], "r²SCAN": ["+2", "0"]}, "passivated": {"HSE06": ["+3", "+1", "−1"], "HISS": ["+3", "+1", "−1"], "TASK": ["+3", "+1", "−1"], "r²SCAN": ["+3", "+1", "−1"]}}, "charge_transition_levels_eV": {"bare": {"+2/+1, which are never the lowest together in HSE06": {"HSE06": 4.38, "HISS": 5.13, "TASK": 3.66, "r²SCAN": 3.42}, "+2/0": {"HSE06": 3.87, "HISS": 4.67, "TASK": 3.24, "r²SCAN": 2.96}, "+1/0, which are never the lowest together in HSE06": {"HSE06": 3.36, "HISS": 4.2, "TASK": 2.82, "r²SCAN": 2.51}}, "passivated": {"+3/+2, which are never the lowest together in HSE06": {"HSE06": 3.61, "HISS": 4.36, "TASK": 3.3, "r²SCAN": 2.66}, "+3/+1": {"HSE06": 2.29, "HISS": 2.94, "TASK": 1.36, "r²SCAN": 1.34}, "+2/+1, which are never the lowest together in HSE06": {"HSE06": 0.97, "HISS": 1.52, "TASK": -0.58, "r²SCAN": 0.01}, "+1/0, which are never the lowest together in HSE06": {"HSE06": 4.96, "HISS": 5.71, "TASK": 4.72, "r²SCAN": 4.06}, "+1/−1": {"HSE06": 4.27, "HISS": 5.02, "TASK": 4.05, "r²SCAN": 3.44}, "0/−1, which are never the lowest together in HSE06": {"HSE06": 3.58, "HISS": 4.33, "TASK": 3.38, "r²SCAN": 2.83}}}, "agreement_of_the_functionals": {"spread_of_the_binding_energy_at_mid-gap": "0.71 eV, or 34% of HSE06's binding energy", "all_give_the_reaction_with_the_elements_one_sign": false}, "bare_at_mid-gap_in_HSE06": [{"charge": "+2", "net_spin_moment_mu_B": 0, "atoms": [{"atom": "Al38", "bonds_angstrom": {"O128": 1.709, "O70": 1.754, "O96": 1.755, "O57": 1.955}, "bond_angles_degrees": [87.9, 100.7, 102.5, 108.8, 126.4, 134.2], "iao_charge": 1.36, "iao_charge_in_the_clean_stack": 1.34}, {"atom": "Al23", "bonds_angstrom": {"O218": 1.73, "O94": 1.759, "O75": 1.766, "O58": 1.803}, "bond_angles_degrees": [85.0, 97.3, 100.6, 115.5, 124.8, 126.2], "iao_charge": 1.38, "iao_charge_in_the_clean_stack": 1.32}, {"atom": "Al6", "bonds_angstrom": {"O110": 1.711, "O206": 1.768, "O94": 1.802, "O86": 1.831}, "bond_angles_degrees": [80.8, 99.2, 101.3, 120.2, 125.2, 127.4], "iao_charge": 1.4, "iao_charge_in_the_clean_stack": 1.34}, {"atom": "Al8", "bonds_angstrom": {"O116": 1.832, "O118": 1.835, "O125": 1.851, "O207": 1.87, "O77": 2.062}, "iao_charge": 1.33, "iao_charge_in_the_clean_stack": 1.31}, {"atom": "O178", "bonds_angstrom": {"Al52": 1.723, "Al13": 1.845, "Al4": 1.898}, "bond_angles_degrees": [83.0, 131.0, 145.4], "iao_charge": -0.91, "iao_charge_in_the_clean_stack": -0.91}, {"atom": "Al37", "bonds_angstrom": {"O101": 1.69, "O221": 1.794, "O99": 1.819, "O100": 1.861}, "bond_angles_degrees": [84.4, 92.5, 92.6, 120.0, 126.4, 129.0], "iao_charge": 1.39, "iao_charge_in_the_clean_stack": 1.35}, {"atom": "O197", "bonds_angstrom": {"Si155": 1.631, "Al27": 1.715}, "bond_angles_degrees": [160.5], "iao_charge": -0.94, "iao_charge_in_the_clean_stack": -0.89}, {"atom": "Al47", "bonds_angstrom": {"O179": 1.741, "O200": 1.797, "O129": 1.802, "O205": 1.845}, "bond_angles_degrees": [91.8, 95.4, 105.7, 106.2, 111.1, 142.8], "iao_charge": 1.38, "iao_charge_in_the_clean_stack": 1.35}], "distances_across_the_defect_angstrom": {"Al23–Al6": 3.22, "Al38–Al23": 4.19, "Al38–Al6": 4.62}, "new_bonds_angstrom": {"Al3–O74": 2.05, "Al13–O178": 1.84, "Al15–O189": 2.0, "Al19–O106": 2.1, "Al32–O177": 2.2, "Al38–O57": 1.96, "Al46–O92": 2.0}, "broken_bonds_angstrom": {"Al8–O178": 3.01, "Al37–O197": 2.98, "Al47–O116": 2.79}, "largest_move_of_a_host_atom_angstrom": {"within 5 Å": 1.12, "beyond": 0.89}, "included_correction_for_periodic_images_eV": 0.61}], "passivated_in_HSE06": [{"charge": "+3", "net_spin_moment_mu_B": 0, "atoms": [{"atom": "H236", "bonds_angstrom": {"O218": 0.979}, "iao_charge": 0.4}, {"atom": "Al8", "bonds_angstrom": {"O116": 1.819, "O118": 1.826, "O125": 1.849, "O207": 1.914, "O77": 2.076}, "iao_charge": 1.33, "iao_charge_in_the_clean_stack": 1.31}, {"atom": "O178", "bonds_angstrom": {"Al52": 1.766, "Al13": 1.773, "Al4": 1.931}, "bond_angles_degrees": [93.8, 121.1, 137.5], "iao_charge": -0.9, "iao_charge_in_the_clean_stack": -0.91}, {"atom": "Al13", "bonds_angstrom": {"O194": 1.716, "O224": 1.747, "O96": 1.768, "O178": 1.773}, "bond_angles_degrees": [83.7, 91.0, 101.5, 114.4, 129.9, 142.3], "iao_charge": 1.37, "iao_charge_in_the_clean_stack": 1.37}, {"atom": "O218", "bonds_angstrom": {"H236": 0.979, "Al23": 1.787, "Al4": 1.931}, "bond_angles_degrees": [101.8, 113.6, 140.7], "iao_charge": -0.77, "iao_charge_in_the_clean_stack": -0.89}, {"atom": "Al37", "bonds_angstrom": {"O101": 1.687, "O221": 1.795, "O99": 1.826, "O100": 1.853}, "bond_angles_degrees": [84.6, 91.4, 93.1, 121.5, 127.1, 127.2], "iao_charge": 1.39, "iao_charge_in_the_clean_stack": 1.35}, {"atom": "O197", "bonds_angstrom": {"Si155": 1.634, "Al27": 1.713}, "bond_angles_degrees": [159.7], "iao_charge": -0.93, "iao_charge_in_the_clean_stack": -0.89}, {"atom": "Al47", "bonds_angstrom": {"O179": 1.74, "O200": 1.801, "O129": 1.809, "O205": 1.842}, "bond_angles_degrees": [92.3, 95.4, 104.8, 107.4, 111.2, 142.5], "iao_charge": 1.38, "iao_charge_in_the_clean_stack": 1.35}], "new_bonds_angstrom": {"Al3–O74": 2.04, "Al13–O178": 1.77, "Al15–O189": 2.0, "Al19–O106": 2.06, "Al30–O72": 2.11, "Al32–O177": 2.13, "Al38–O57": 1.93, "Al46–O92": 2.02, "O218–H236": 0.98}, "broken_bonds_angstrom": {"Al8–O178": 3.07, "Al13–O218": 2.86, "Al37–O197": 2.94, "Al47–O116": 2.84}, "largest_move_of_a_host_atom_angstrom": {"within 5 Å": 1.13, "beyond": 0.91}, "included_correction_for_periodic_images_eV": 1.45}, {"charge": "+2", "net_spin_moment_mu_B": 1, "atoms": [{"atom": "H236", "bonds_angstrom": {"O218": 0.975}, "iao_charge": 0.4}, {"atom": "Al23", "bonds_angstrom": {"O75": 1.755, "O94": 1.764, "O218": 1.854, "O58": 1.881}, "bond_angles_degrees": [82.4, 88.0, 108.1, 111.0, 117.0, 131.7], "iao_charge": 1.13, "iao_charge_in_the_clean_stack": 1.32}, {"atom": "Al6", "bonds_angstrom": {"O110": 1.784, "O206": 1.819, "O94": 1.875, "O86": 1.9}, "bond_angles_degrees": [79.5, 92.2, 96.1, 104.5, 115.6, 156.5], "iao_charge": 1.16, "iao_charge_in_the_clean_stack": 1.34}, {"atom": "Al8", "bonds_angstrom": {"O118": 1.831, "O116": 1.832, "O125": 1.859, "O207": 1.913, "O77": 2.017}, "iao_charge": 1.33, "iao_charge_in_the_clean_stack": 1.31}, {"atom": "O178", "bonds_angstrom": {"Al13": 1.774, "Al52": 1.778, "Al4": 1.942}, "bond_angles_degrees": [92.9, 121.8, 138.6], "iao_charge": -0.9, "iao_charge_in_the_clean_stack": -0.91}, {"atom": "Al13", "bonds_angstrom": {"O194": 1.719, "O224": 1.744, "O178": 1.774, "O96": 1.777}, "bond_angles_degrees": [84.5, 90.9, 101.1, 113.7, 127.2, 144.4], "iao_charge": 1.36, "iao_charge_in_the_clean_stack": 1.37}, {"atom": "O218", "bonds_angstrom": {"H236": 0.975, "Al23": 1.854, "Al4": 1.886}, "bond_angles_degrees": [102.1, 103.1, 150.1], "iao_charge": -0.77, "iao_charge_in_the_clean_stack": -0.89}, {"atom": "Al37", "bonds_angstrom": {"O101": 1.69, "O221": 1.795, "O99": 1.82, "O100": 1.861}, "bond_angles_degrees": [84.4, 92.7, 92.7, 120.0, 126.2, 128.9], "iao_charge": 1.38, "iao_charge_in_the_clean_stack": 1.35}], "new_bonds_angstrom": {"Al3–O74": 2.04, "Al13–O178": 1.77, "Al15–O189": 1.98, "Al19–O106": 2.06, "Al30–O72": 2.14, "Al32–O177": 2.15, "Al38–O57": 1.96, "Al46–O92": 2.0, "O218–H236": 0.97}, "broken_bonds_angstrom": {"Al8–O178": 3.05, "Al13–O218": 2.83, "Al37–O197": 2.97, "Al47–O116": 2.8}, "largest_move_of_a_host_atom_angstrom": {"within 5 Å": 1.06, "beyond": 0.89}, "hirshfeld_spins": {"Al23": 0.27, "Al6": 0.25, "O94": 0.11, "O110": 0.05}, "hyperfine_couplings_MHz": [{"atom": "Al6", "isotope": "Al-27", "isotropic": 305.6, "principal_values": [289.8, 291.4, 335.5]}, {"atom": "Al23", "isotope": "Al-27", "isotropic": 268.5, "principal_values": [250.9, 251.1, 303.3]}, {"atom": "O94", "isotope": "O-17", "isotropic": -123.2, "principal_values": [-156.2, -107.2, -106.2]}, {"atom": "O218", "isotope": "O-17", "isotropic": -71.6, "principal_values": [-81.5, -67.0, -66.4]}], "localised_orbitals": [{"eV": 2.39, "spin": "up", "filling": 1.0, "share_on_the_near_atoms": 0.77, "largest_shares": {"Al23": 0.24, "Al6": 0.23, "O94": 0.13, "H236": 0.07}}], "included_correction_for_periodic_images_eV": 0.64}, {"charge": "+1", "net_spin_moment_mu_B": 0, "atoms": [{"atom": "H236", "bonds_angstrom": {"Al38": 1.647, "Al23": 1.853}, "bond_angles_degrees": [136.9], "iao_charge": -0.28}], "new_bonds_angstrom": {"Al23–H236": 1.85, "Al38–H236": 1.65}, "largest_move_of_a_host_atom_angstrom": {"within 5 Å": 0.39, "beyond": 0.2}, "included_correction_for_periodic_images_eV": 0.16, "near_atoms_angstrom": {"H236": [0.32, -0.11, -0.61], "Al23": [-1.4, -0.8, -0.62], "O94": [-1.83, 0.71], "Al6": [-0.57, 1.56, 1.15], "Al38": [1.86, -0.69, -0.5], "O110": [1.12, 1.78, 1.04], "O218": [-2.36, 0.06], "O128": [2.28, -0.51, 1.15], "O75": [-1.44, -0.34, -2.33], "O206": [-1.37, 0.69, 2.46], "O96": [1.64, -2.28, -1.14], "Si132": [2.49, 1.04, 1.49], "O70": [3.05, 0.1, -1.47], "Al13": [-3.38], "Al39": [-3.07, 0.47, 1.53], "Al26": [-0.57, 0.69, -3.41], "O58": [-3.06, -1.58, -1.09]}}, {"charge": "0", "net_spin_moment_mu_B": 1, "atoms": [{"atom": "H236", "bonds_angstrom": {"Al23": 1.72, "Al6": 1.759}, "bond_angles_degrees": [101.0], "iao_charge": -0.25}, {"atom": "Al38", "bonds_angstrom": {"O128": 1.717, "O70": 1.755, "O96": 1.783}, "bond_angles_degrees": [100.2, 106.3, 113.1], "iao_charge": 1.05, "iao_charge_in_the_clean_stack": 1.34}], "new_bonds_angstrom": {"Al6–H236": 1.76, "Al23–H236": 1.72}, "largest_move_of_a_host_atom_angstrom": {"within 5 Å": 1.32, "beyond": 0.17}, "hirshfeld_spins": {"Al38": 0.4, "Al31": 0.16}, "hyperfine_couplings_MHz": [{"atom": "Al38", "isotope": "Al-27", "isotropic": 799.2, "principal_values": [760.3, 760.8, 876.6]}, {"atom": "Al31", "isotope": "Al-27", "isotropic": 112.6, "principal_values": [103.3, 103.5, 131.1]}, {"atom": "O64", "isotope": "O-17", "isotropic": -82.7, "principal_values": [-95.7, -76.4, -76.0]}, {"atom": "O70", "isotope": "O-17", "isotropic": -58.5, "principal_values": [-73.8, -51.1, -50.7]}], "localised_orbitals": [{"eV": 0.08, "spin": "up", "filling": 1.0, "share_on_the_near_atoms": 0.91, "largest_shares": {"H236": 0.4, "O110": 0.12, "O218": 0.1}}, {"eV": 0.09, "spin": "down", "filling": 1.0, "share_on_the_near_atoms": 0.91, "largest_shares": {"H236": 0.4, "O110": 0.12, "O218": 0.1}}, {"spin": "up", "filling": 1.0, "share_on_the_near_atoms": 0.55, "largest_shares": {"Al38": 0.41, "Al31": 0.12, "O64": 0.08, "O60": 0.06}}], "included_correction_for_periodic_images_eV": 0.0}, {"charge": "−1", "net_spin_moment_mu_B": 0, "atoms": [{"atom": "H236", "bonds_angstrom": {"Al6": 1.581}, "iao_charge": -0.2}, {"atom": "Al6", "bonds_angstrom": {"H236": 1.581, "O110": 1.721, "O206": 1.816, "O86": 1.87}, "bond_angles_degrees": [90.9, 95.7, 100.0, 103.9, 121.8, 131.0], "iao_charge": 1.01, "iao_charge_in_the_clean_stack": 1.34}, {"atom": "O94", "bonds_angstrom": {"Al23": 1.763, "Al39": 1.783, "Al31": 1.869}, "bond_angles_degrees": [96.5, 126.5, 133.7], "iao_charge": -0.91, "iao_charge_in_the_clean_stack": -0.92}, {"atom": "Al8", "bonds_angstrom": {"O125": 1.819, "O207": 1.826, "O178": 1.888, "O118": 1.896, "O77": 1.957}, "iao_charge": 1.33, "iao_charge_in_the_clean_stack": 1.31}, {"atom": "O116", "bonds_angstrom": {"Al52": 1.747, "Al9": 1.933, "Al47": 1.962}, "bond_angles_degrees": [84.3, 108.2, 165.5], "iao_charge": -0.89, "iao_charge_in_the_clean_stack": -0.86}, {"atom": "Al23", "bonds_angstrom": {"O94": 1.763, "O75": 1.824, "O218": 1.85, "Al38": 2.698}, "bond_angles_degrees": [88.7, 91.7, 96.1, 108.5, 115.0, 154.9], "iao_charge": 0.86, "iao_charge_in_the_clean_stack": 1.32}, {"atom": "O58", "bonds_angstrom": {"Al33": 1.799, "Al31": 1.887, "Al44": 2.075, "Al32": 2.121}, "bond_angles_degrees": [82.6, 88.4, 100.6, 115.8, 118.3, 126.0], "iao_charge": -0.87, "iao_charge_in_the_clean_stack": -0.9}], "new_bonds_angstrom": {"Al6–H236": 1.58, "Al23–Al38": 2.7, "Al31–O94": 1.87, "Al32–O58": 2.12, "Al44–O58": 2.08}, "broken_bonds_angstrom": {"Al6–O94": 3.34, "Al8–O116": 2.61, "Al23–O58": 3.42}, "largest_move_of_a_host_atom_angstrom": {"within 5 Å": 1.7, "beyond": 0.35}, "localised_orbitals": [{"eV": 2.34, "spin": "both", "filling": 1.0, "share_on_the_near_atoms": 0.78, "largest_shares": {"Al23": 0.28, "Al38": 0.26, "H236": 0.1, "O218": 0.06}}], "included_correction_for_periodic_images_eV": 0.09}], "hydrogen's_vibrations_in_r²SCAN": {"charge": "+1", "harmonic_modes_of_its_H_with_all_other_atoms_held_per_cm": [793, 982, 1821], "their_zero_point_energy_eV": {"H": 0.223, "D": 0.158}}, "higher_forms_with_the_passivant": {"charge +3": {"r²SCAN": [{"eV_higher": 0.24, "net_spin_moment_mu_B": 0, "new_bonds_angstrom": {"Al3–O74": 2.05, "Al13–O178": 1.84, "Al15–O189": 2.01, "Al19–O106": 2.09, "Al30–O72": 2.12, "Al32–O177": 2.14, "Al38–O57": 1.94, "Al46–O92": 2.03, "O128–H236": 1.04}, "broken_bonds_angstrom": {"Al8–O178": 2.97, "Al37–O197": 2.97, "Al47–O116": 2.74}}, {"eV_higher": 0.88, "net_spin_moment_mu_B": 0, "new_bonds_angstrom": {"Al3–O74": 2.05, "Al13–O178": 1.82, "Al15–O189": 2.07, "Al19–O106": 2.12, "Al30–O72": 2.15, "Al32–O177": 2.15, "Al38–O57": 1.95, "Al46–O92": 2.02, "O94–H236": 0.97}, "broken_bonds_angstrom": {"Al8–O178": 2.99, "Al37–O197": 2.92, "Al39–O94": 2.91, "Al47–O116": 2.71}}, {"eV_higher": 1.09, "net_spin_moment_mu_B": 0, "new_bonds_angstrom": {"Al3–O74": 2.05, "Al13–O178": 1.85, "Al15–O189": 2.04, "Al19–O106": 2.1, "Al30–O72": 2.15, "Al32–O177": 2.2, "Al38–O57": 1.94, "Al46–O92": 2.03, "O110–H236": 1.02}, "broken_bonds_angstrom": {"Al8–O178": 3.03, "Al37–O197": 2.93, "Al47–O116": 2.77}}]}, "charge +1": {"r²SCAN": [{"eV_higher": 0.53, "net_spin_moment_mu_B": 0, "new_bonds_angstrom": {"Al6–H236": 1.8, "Al23–H236": 1.72, "Al38–O57": 2.07}}, {"eV_higher": 1.84, "net_spin_moment_mu_B": 0, "new_bonds_angstrom": {"Al23–Al38": 2.78, "O128–H236": 1.0}}, {"eV_higher": 2.54, "net_spin_moment_mu_B": 0, "new_bonds_angstrom": {"Al23–Al38": 2.8, "O94–H236": 0.97}}, {"eV_higher": 2.96, "net_spin_moment_mu_B": 0, "new_bonds_angstrom": {"Al2–O110": 1.98, "Al3–O74": 2.01, "Al13–O178": 1.78, "Al15–O189": 1.96, "Al19–O106": 2.04, "Al22–O54": 2.03, "Al32–O177": 2.2, "Al37–O190": 2.15, "Al38–O57": 1.97, "Al46–O92": 2.03, "O218–H236": 0.98}, "broken_bonds_angstrom": {"Al8–O178": 3.03, "Al13–O218": 3.02, "Al30–O194": 2.65, "Al37–O197": 3.28, "Al47–O116": 2.73}}]}, "charge 0": {"HSE06": [{"eV_higher": 0.17, "net_spin_moment_mu_B": 1, "new_bonds_angstrom": {"Al38–H236": 1.65}}], "r²SCAN": [{"eV_higher": 0.1, "net_spin_moment_mu_B": 1, "new_bonds_angstrom": {"Al5–O89": 2.19, "Al38–H236": 1.65}}, {"eV_higher": 0.28, "net_spin_moment_mu_B": 1, "new_bonds_angstrom": {"Al38–H236": 1.62}}, {"eV_higher": 0.34, "net_spin_moment_mu_B": 1, "new_bonds_angstrom": {"Al23–H236": 1.72, "Al31–O94": 1.87, "Al32–O58": 2.1, "Al38–H236": 1.74, "Al44–O58": 2.14}, "broken_bonds_angstrom": {"Al6–O94": 3.35, "Al8–O116": 2.7, "Al23–O58": 3.3}}, {"eV_higher": 0.39, "net_spin_moment_mu_B": 1, "new_bonds_angstrom": {"Al6–H236": 1.6, "Al23–H236": 1.94, "Al31–O94": 1.87, "Al32–O58": 2.11, "Al44–O58": 2.14}, "broken_bonds_angstrom": {"Al6–O94": 3.42, "Al8–O116": 2.71, "Al23–O58": 3.34}}]}, "charge −1": {"r²SCAN": [{"eV_higher": 0.46, "net_spin_moment_mu_B": 0, "new_bonds_angstrom": {"Al23–H236": 1.87, "Al31–O94": 1.82, "Al32–O58": 2.06, "Al38–H236": 1.6, "Al44–O58": 2.07}, "broken_bonds_angstrom": {"Al6–O94": 3.31, "Al8–O116": 2.69, "Al23–O58": 3.51}}, {"eV_higher": 0.97, "net_spin_moment_mu_B": 0, "new_bonds_angstrom": {"Al23–Al31": 2.79, "Al32–O58": 1.97, "Al38–H236": 1.64, "Al44–O58": 2.03}, "broken_bonds_angstrom": {"Al8–O116": 2.68, "Al23–O58": 3.15, "Al39–O206": 3.06}}, {"net_spin_moment_mu_B": 0, "new_bonds_angstrom": {"Al5–O89": 1.98, "Al38–H236": 1.65, "Al51–O73": 1.92}, "broken_bonds_angstrom": {"Al30–O175": 2.53, "Al37–O197": 2.54, "Al51–O114": 2.48}}, {"eV_higher": 1.21, "net_spin_moment_mu_B": 0, "new_bonds_angstrom": {"Al6–H236": 1.74, "Al23–H236": 1.76, "Al31–Al38": 2.65}}]}}, "run_times": ["r²SCAN relaxation in our DFT code, 48 runs (234 to 236 atoms): 40 to 349 s each on 16 vCPUs (AMD EPYC, Intel Xeon).", "search of the defect's forms with the learned potential PET-MAD, 6 runs (234 to 236 atoms): 184 to 951 s each on 16 vCPUs (AMD EPYC).", "r²SCAN single point with a search for lower states in our DFT code, 8 runs (234 to 236 atoms): 67 to 179 s each on 16 vCPUs (AMD EPYC).", "r²SCAN rough single points on the proposed forms in our DFT code, 14 runs (234 to 236 atoms): 21 to 109 s each on 16 vCPUs (AMD EPYC, AMD EPYC 9755, Intel Xeon).", "relaxations with a learned potential, and not DFT, 19 runs (234 to 236 atoms): 4 to 17 s each on one shared H100.", "HSE06 relaxation in our DFT code, 8 runs (234 to 236 atoms): 12 to 19 s each on one H200.", "HSE06 single point with a search for lower states in our DFT code, 3 runs (234 to 236 atoms): 25 to 34 s each on one H200.", "HSE06 relaxation in our DFT code, 8 runs (234 to 236 atoms): 12 to 22 s each on one H100.", "HSE06 single point with a search for lower states in our DFT code, 9 runs (234 to 236 atoms): 25 to 28 s each on one H100.", "HISS single point with a search for lower states in our DFT code, 2 runs (234 to 235 atoms): 36 to 53 s each on one H200.", "HISS single point with a search for lower states in our DFT code, 7 runs (234 to 235 atoms): 39 to 48 s each on one H100.", "TASK single point with a search for lower states in our DFT code, 4 runs (234 to 235 atoms): 71 to 152 s each on 16 vCPUs (AMD EPYC).", "r²SCAN relaxation in our DFT code, 30 runs (235 atoms): 10 to 26 s each on one H100.", "r²SCAN single point with a search for lower states in our DFT code, 6 runs (235 atoms): 10 to 12 s each on one H100.", "TASK single point with a search for lower states in our DFT code, 5 runs (235 atoms): 10 to 12 s each on one H100.", "r²SCAN displacements of hydrogen in our DFT code (235 atoms): 168 s on 16 vCPUs (AMD EPYC 9755)."]}